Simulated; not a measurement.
{"formula": "MoO3", "space_group": "P6_3/m", "property": "point defect", "of": {"defect": "W on Mo's site"}, "method": {"name": "HSE06 supercell at one k-point, with the atoms held where r²SCAN left them after a search in PBEsol, and corrected for its size", "program": "VASP 6.6.1, with our DFT code for the band gap and the permittivities, and pydefect 0.10.1 for the correction", "known_error": "Twelve levels of V to Ni in five semiconductors, none an oxide or halide, lay 0.2 eV too near the valence band on average and up to 0.75; it binds localised holes less deeply than our study in r²SCAN, by up to 2 eV in the widest gaps; those tests had no 4d or 5d guest."}, "notes": ["Charges from +4 to −2 were calculated, in a supercell of 72 atoms whose images lie 10.7 Å apart. There, at one mean-value k-point, away from Γ, VASP relaxed 24 defect structures with PBEsol, and then, with r²SCAN, the best at each charge that the defect held. A relaxation stops, often at its first step in the second functional, once it is predicted to gain under 4 meV more in the first or 8 meV in the second, and that gain is counted. One that runs out of steps may have up to 50 meV left. The size correction (after Kumagai and Oba) uses a static permittivity of 7.7 to 15.1 by axis.", "VASP then ran HSE06 on five of the defect's structures and on the perfect cell, with the atoms held. Those are the states that were stable in r²SCAN or might become so, with any other spin that lay lowest in PBEsol but that neither of the two could hold, and the hybrid hasn't tested any other charge. The valence-band top is the perfect cell's highest level, moved by r²SCAN's step from its k-point to the true top, and the gap of 4.3 eV is HSE06's by our DFT code.", "Where W has a partly filled d or f shell, its levels are less sure, since its structures and spins come from semilocal functionals, and a hybrid too can misplace such a shell.", "An electron that might trap itself beside it wasn't sought. This W has no valence electron left to give once the defect's charge is 0, so at +2 the further holes are on the host's atoms. Only the nearest neighbours are listed, so longer bonds may be left out.", "Spin–orbit coupling is left out, though it is strong in the 5d shell of W, so any level or spin that involves that shell is less sure.", "The remaining notes are on the crystal's structure and ground state.", "In a wide-gap oxide of Ti, V, Nb, Ta, Mo or W, the gap in r²SCAN is typically 0 to 15% below the measured edge of absorption, by our tests."], "caution": "Some of these results are doubtful; see the notes after them.", "values": {"host_band_gap_eV": 4.32, "stable_charges": [3, 2, 0], "further_charges_may_be_stable": true, "transition_levels": [{"charges": "+3/+2", "above_valence_band_eV": 0.54, "below_conduction_band_eV": 3.78}, {"charges": "+2/0", "above_valence_band_eV": 0.74, "below_conduction_band_eV": 3.58}]}, "structure": {"cell": {"a": 10.745, "c": 3.692}, "sites": [["Mo", "6h", 0.1086, 0.461, 0.25], ["O", "6h", 0.0141, 0.2818, 0.25], ["O", "6h", 0.2153, 0.7155, 0.25], ["O", "6h", 0.5013, 0.422, 0.25]], "relaxed_in": "r²SCAN", "starting_structure": "a calculated one from the Open Quantum Materials Database"}, "ground_state": {"method": "r²SCAN", "program": "our DFT code", "energy_above_hull_meV_per_atom": 45, "magnetic_order": "none"}, "notes_on_the_results": {"notes": ["As the Fermi level rises through the gap, the defect's charge goes from +3 to +2, then 0. (+3/+2) lies 0.54 eV above the valence-band top and 3.78 eV below the conduction-band bottom. (+2/0) lies 0.74 eV above the valence-band top and 3.58 eV below the conduction-band bottom. It takes more than one electron at once, but there the charge +1 lies 0.10 eV higher, so near that a negative U isn't shown. No negative state was found to be stable in the gap.", "Counting from the valence-band top, the study from r²SCAN's energies, in the same gap, has (+3/+1) unsettled at 0.45 eV; (+1/0) at 0.96 eV. That study's energy at a charge of +1 isn't plain r²SCAN's, whose self-interaction tends to spread a carrier. The trapped hole's energy is taken from its orbital, as calculated in the same structure without that carrier.", "At a charge of 0, it has 4 O at 1.70 to 1.96 Å, where Mo had 4 O at 1.67 to 1.96 Å. At a charge of +2, it has 6 O at 1.85 to 2.02 Å, where Mo had 4 O at 1.67 to 1.96 Å, and lies 0.5 Å off the site, and one O atom has moved 1.3 Å off its site, and two O have formed a bond of 1.51 Å. At a charge of +3, with one unpaired electron and 92% of the atoms' spin on two O, it has 6 O at 1.79 to 2.06 Å, where Mo had 4 O at 1.67 to 1.96 Å, and lies 0.6 Å off the site, and one O atom has moved 1.0 Å off its site, and two O have formed a bond of 1.37 Å.", "At a charge of +1, HSE06 leaves a force of 1.5 eV/Å, net of any in the perfect cell, on an atom of a localised state that misses being stable by 0.10 eV, so that state might gain up to some tenths of an eV by relaxing. With self-interaction taken out, the study in r²SCAN traps a hole 0.96 eV from the valence-band top, at a charge of +1. Methods can differ by half an eV or more on such a carrier, even on one structure.", "In the study in r²SCAN, the last hole at a charge of +3 and +2 is bound hardly more deeply, if at all, than one that traps itself in the perfect crystal, which gains 0.67 eV with its self-interaction avoided. So it may belong or pass to the host, and those charges may not be stable. In such a compound of Mo, HSE06's gap may be too wide as well as too narrow, and the levels' depths err with it.", "The remaining notes are on the crystal's structure and ground state.", "The crystal lies 45 meV per atom above another structure of this formula, one from the Materials Project in space group P2_1/c.", "Another structure of this formula, a measured one (COD 9014987) in space group Pnma, lies 17 meV per atom below the crystal."]}, "run_times": {"this_property": ["Our DFT code, r²SCAN single point (24 atoms, 54 k-points): 16 s on 4 vCPUs (Intel Xeon).", "Our DFT code, HSE06 single point with band energies, 2 runs (24 atoms, 20 k-points): 56 s (bands at 1 k-point) and 1.8 min (bands at 2 k-points) on 16 vCPUs (Intel Xeon).", "Our DFT code, r²SCAN single point with band energies (24 atoms, 72 k-points, bands at 4 k-points): 12 s on 4 vCPUs (Intel Xeon).", "Our DFT code, r²SCAN DFPT Γ-point phonons, permittivity and Born charges with their ground state (24 atoms, 54 k-points, further k-points of its own for the field's response): 58 s on 16 vCPUs (AMD EPYC).", "pydefect, finite-size charge corrections, 36 runs: 2 to 4 s each on 4 vCPUs (Intel Xeon), summing to 91 s.", "Its runs, timed or not, include those on the perfect crystal, and the semilocal search for the defect's structures."]}}